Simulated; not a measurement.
{"formula": "Ba2RhPtGa6", "space_group": "R-3m", "property": "Bader charges", "method": {"name": "r²SCAN, with Bader's analysis of the density", "program": "our DFT code", "known_error": "In our tests on over 100 crystals, our DFT code's and VASP's mean charges of an element differed by 0.01 e in the median, and by about 0.3 e at most, in perchlorates, where our DFT code's match a calculation with all the electrons."}, "notes": ["A Bader charge is not an oxidation state: in a salt it's usually smaller, and in an alloy it also counts how the atoms share the space.", "Our own script averages the atoms' charges, and gives any maximum of the density on a bond between two like atoms of a non-metal or metalloid to those atoms.", "Electrons between the atoms, as in an electride, count as an atom's unless the density has a maximum there.", "The values leave out spin–orbit coupling."], "structure": {"cell": {"a": 6.575, "c": 17.759}, "sites": [["Ba", "6c", 0, 0, 0.2062], ["Rh", "3a", 0, 0, 0], ["Pt", "3b", 0, 0, 0.5], ["Ga", "18h", 0.1347, 0.8653, 0.6158]], "relaxed_in": "r²SCAN", "starting_structure": "a calculated one from the Alexandria database"}, "values": {"mean_charges_e": {"Ba": 1.23, "Rh": -1.04, "Pt": -1.38, "Ga": -0.01}, "mean_basin_volumes_Å3": {"Ba": 27.6, "Rh": 22.0, "Pt": 27.9, "Ga": 19.4}}, "ground_state": {"method": "r²SCAN", "program": "our DFT code", "energy_above_hull_meV_per_atom": 28, "magnetic_order": "none"}, "run_times": {"this_property": ["Our DFT code, r²SCAN single point with Bader charges (10 atoms, 432 k-points): 31 s on 4 vCPUs (AMD EPYC)."]}}